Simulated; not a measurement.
{"formula": "AgHP2O6", "space_group": "C2/c", "property": "effective masses", "method": {"name": "r²SCAN+rVV10 without spin–orbit coupling or phonons, as the bare bands' conductivity masses, averaged over each edge's carriers at 300 K", "program": "The DFT code and BoltzTraP2 26.3.1", "known_error": "We have no test on bands as narrow as its holes', whose masses depend strongly on the functional, and whose real carriers often hop as small polarons, while in our tests the electrons' masses of 12 semiconductors were 8% off HSE06's."}, "notes": ["A carrier's mass is the harmonic mean over directions.", "The distance to the next band is the least at one k-point, among the states within 0.1 eV of the edge.", "Coordinates of k are in the reciprocal axes of the conventional cell.", "The remaining notes are on the crystal's structure and ground state.", "r²SCAN+rVV10 puts Cu's and Ag's filled d levels too high, so such a compound's gap is typically 0.8 to 1.5 eV too narrow, and can close."], "caution": "The crystal's structure or ground state is in some doubt; see the notes after the results.", "values": {"electron_mass_mₑ": 0.91, "electron_masses_by_direction_mₑ": {"along a": 0.64, "along b": 1.1, "normal to the ab plane": 1.2}, "electron_density_of_states_mass_mₑ": 0.91, "effective_density_of_conduction_states_at_300_K_per_cm3": 2.2e+19, "conduction_bottom_at": "Γ", "distance_to_the_next_conduction_band_eV": 3.11, "hole_mass_mₑ": 4.1, "hole_masses_by_direction_mₑ": {"at 7° from the normal to the bc plane": 2.5, "along b": 4.5, "at 7° from c": 8.2}, "hole_density_of_states_mass_mₑ": 4.1, "effective_density_of_valence_states_at_300_K_per_cm3": 2.1e+20, "valence_top_at": "zone-boundary point k = (1, 0, 0)", "distance_to_the_next_valence_band_eV": 0.45}, "structure": {"cell": {"a": 11.182, "b": 9.593, "c": 4.623, "beta": 110.19}, "sites": [["Ag", "4e", 0, 0.0909, 0.25], ["H", "4e", 0, 0.6993, 0.25], ["P", "8f", 0.176, 0.4071, 0.6466], ["O", "8f", 0.0822, 0.2938, 0.6412], ["O", "8f", 0.1382, 0.4566, 0.2966], ["O", "8f", 0.1871, 0.125, 0.2114]], "relaxed_in": "r²SCAN+rVV10", "starting_structure": "a calculated one from the Alexandria database"}, "ground_state": {"method": "r²SCAN+rVV10", "program": "dft", "energy_above_hull_meV_per_atom": 21, "magnetic_order": "none"}, "notes_on_the_results": {"notes": ["The remaining notes are on the crystal's structure and ground state.", "The crystal's strongest bonds, judged by their lengths, formed layers before its relaxation, and now form a three-dimensional network."]}, "run_times": {"this_property": ["r²SCAN+rVV10 single point with band energies, 5 runs (20 atoms, 36 k-points): from 6 s (bands at 129 k-points) to 25 s (bands at 301 k-points) on 16 vCPUs, summing to 73 s.", "BoltzTraP2, band interpolation and Boltzmann transport (20 atoms, 3 bands, 474 irreducible k-points): 6 s on 4 vCPUs (AMD EPYC).", "Together these used 20 vCPU-minutes."]}}